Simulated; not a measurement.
{"formula": "La2Rh5As2", "space_group": "P4/mmm", "property": "plasma frequency and Fermi velocity", "method": {"name": "r²SCAN", "program": "The DFT code and BoltzTraP2 26.3.1", "known_error": "In our tests on 28 metals, its plasma frequencies missed the measured ones by 13% in the median and were mostly too high, most of all in the magnets Fe and FeSn, at 1.7 and 2.6 times the measured."}, "notes": ["BoltzTraP2 interpolated the bands from 126 irreducible k-points. The sums over the Fermi surface are at 300 K, without spin–orbit coupling. The plasma frequency is Drude's, unscreened. All electrons are taken to have one mean free path λ, which isn't calculated. Correlations that make electrons heavier are left out."], "structure": {"cell": {"a": 4.273, "c": 9.054}, "sites": [["La", "1a", 0, 0, 0], ["La", "1b", 0, 0, 0.5], ["Rh", "1c", 0.5, 0.5, 0], ["Rh", "4i", 0, 0.5, 0.2321], ["As", "2h", 0.5, 0.5, 0.3451]], "relaxed_in": "r²SCAN", "starting_structure": "a calculated one from the Alexandria database"}, "values": {"plasma_frequency_eV": 3.24, "rms_fermi_velocity_1e5_m_per_s": 4.98, "resistivity_times_mean_free_path_1e-16_ohm_m2": 26.0, "lowest_plasma_frequency_eV": 3.13, "highest_plasma_frequency_eV": 3.29, "resistivity_times_mean_free_path_along_best_axis_1e-16_ohm_m2": 23.9, "resistivity_times_mean_free_path_along_worst_axis_1e-16_ohm_m2": 31.6}, "ground_state": {"method": "r²SCAN", "program": "dft", "energy_above_hull_meV_per_atom": 55, "magnetic_order": "none"}, "notes_on_the_results": {"notes": ["The plasma frequency is 3.29 eV in the ab plane and 3.13 along c, with a root mean square of 3.24. On their own k-mesh, these sums have 0.30 states per eV and atom at the Fermi level.", "The resistivity times λ is 23.9 × 10⁻¹⁶ Ω m² in the ab plane and 31.6 along c, with a harmonic mean of 26.0."]}, "run_times": {"this_property": ["r²SCAN single point with band energies (9 atoms, 294 k-points, bands at 56 k-points): 24 s on 4 vCPUs (Intel Xeon).", "r²SCAN single point with band energies, 2 runs (9 atoms, 294 k-points): 7 s (bands at 126 k-points) and 14 s (bands at 320 k-points) on 16 vCPUs (AMD EPYC).", "BoltzTraP2, band interpolation and Boltzmann transport, 2 runs (9 atoms, 7 bands): 5 s (56 irreducible k-points) and 6 s (126 irreducible k-points) on 4 vCPUs (AMD EPYC).", "Together these used 7.9 vCPU-minutes."]}}